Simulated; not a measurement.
{"formula": "NiH", "space_group": "Fm-3m", "property": "relaxed structure and formation energy", "method": {"name": "r²SCAN", "program": "dft", "known_error": "On compounds other than oxides and halides in our tests, it missed measured formation enthalpies by 0.06 eV per atom and volumes by 1.6% on average. Its competing phases and elements may have used one too. Put on one zero, their energies agreed within 0.13 meV per atom in nine of ten, but about one magnetic run in fifty ended in another state."}, "notes": ["A learned potential took the relaxation's first steps, and DFT finished it. No distortion of lower symmetry was looked for, except any that an order of spins or orbitals brings, so the crystal may be unstable against one.", "The hull is built from a list of measured and predicted phases of these elements, in the same method. Most of those were relaxed by a learned potential and then loosely by DFT, which in a few left the potential's cell as it was.", "In our tests the cohesive energies of 22 transition metals missed by 0.4 eV per atom on average, and a compound carries its elements' errors in proportion.", "The states at the Fermi level are averaged over about 0.1 eV.", "The formation energy leaves out zero-point energy, which matters with so much hydrogen."], "caution": "Some of these results are doubtful; see the notes after them.", "values": {"formation_energy_eV_per_atom": -0.009, "energy_above_hull_meV_per_atom": 6, "cohesive_energy_eV_per_atom": 3.5, "band_gap_eV": 0.0, "states_at_fermi_level_per_eV_per_atom": 0.37, "unenhanced_sommerfeld_coefficient_mJ_per_K2_per_mol_of_atoms": 0.87, "density_g_per_cm3": 7.96, "volume_Å3_per_atom": 6.23, "magnetic_order": "none", "dimensions_of_bonding": 3, "is_polar": false, "nearest_neighbours_Å": {"Ni–H": 1.84}, "neighbours": {"Ni": "6 H at 1.84 Å and 12 Ni at 2.60 Å [NiH₆ octahedron]", "H": "6 Ni at 1.84 Å"}, "lowest_mixture_of_other_formulas": [{"formula": "Ni3H4", "space_group": "Pm-3m", "share_of_atoms": 0.875, "formation_energy_eV_per_atom": -0.017, "structure_is_from": "Alexandria"}, {"formula": "Ni", "share_of_atoms": 0.125}], "energy_above_that_mixture_meV_per_atom": 6}, "measured": ["The measured bulk modulus is 191 ± 10 GPa, at room temperature, by x-ray diffraction under compression, on a powder (Binns et al., Physical Review B, 2018).", "Measured: formation enthalpy -4.4 kJ/mol."], "structure": {"cell": {"a": 3.68}, "sites": [["Ni", "4a", 0, 0, 0], ["H", "4b", 0.5, 0.5, 0.5]], "relaxed_in": "r²SCAN", "before_relaxation": {"source": "a calculated one from the Materials Project", "space_group": "Fm-3m", "cell": {"a": 3.677}, "sites": [["Ni", "4a", 0, 0, 0], ["H", "4b", 0.5, 0.5, 0.5]]}}, "notes_on_the_results": {"notes": ["The formation energy is relative to ferromagnetic fcc Ni and H₂ molecules.", "Learned potentials relaxed some other structures of this formula and put them higher, and DFT didn't calculate them, so one may still be lower. The nearest is in space group P6_3mc, and is estimated to lie about 25 meV per atom higher.", "The relaxed crystal is itself among the listed phases, one from the Materials Project, and the Materials Project or the COD lists a sample in its space group.", "No lower state came from starting with parallel or opposed spins."]}, "run_times": {"relaxation_and_ground_state": ["r²SCAN single point, 6 runs: from 4 s (2 atoms, 9×9×9 k-mesh, spin-polarised) to 6 s (2 atoms, 16×16×16 k-mesh, spin-polarised, light settings) on 4 vCPUs (AMD EPYC), summing to 28 s.", "r²SCAN relaxation, 2 runs (2 atoms): 5 s (19×19×19 k-mesh, 6 steps) and 9 s (25×25×25 k-mesh, 5 steps) on 4 vCPUs (AMD EPYC).", "r²SCAN single point with band energies (2 atoms, 15×15×15 k-mesh, bands at 467 k-points): 6 s on 4 vCPUs (AMD EPYC).", "Together these used 3.2 vCPU-minutes."]}}